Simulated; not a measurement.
{"formula": "CaNi2AsP", "space_group": "I4mm", "property": "optical response and colour of a metal", "method": {"name": "r²SCAN", "program": "dft", "known_error": "In our tests on 21 metals, its reflectance near 633 nm missed the measured one by 4 percentage points in the median, but by 19 to 28 in copper, TiN and AuAl₂, and in an earlier test by 38 in VN."}, "notes": ["The spectrum is that of independent particles, without local fields or spin–orbit coupling. The free electrons' damping isn't calculated, but taken as 0.1 eV. The transitions between bands are smeared by 0.1 eV, and their lifetimes, which would smooth peaks and dips, are left out.", "A reflectance is a flat surface's at normal incidence, and the colour is that of its mirror reflection in daylight. They and ε are means over polarisations. The film is free-standing and has that mean ε, and the sunlight is AM1.5G. The sphere is far smaller than the wavelength, and a value for a range is a mean over photon energy. The dip is the lowest clear local minimum from 390 to 750 nm, and its place is only rough.", "The lowest plasmon is taken as the first energy at which ε₁ rises through zero with an ε₂ under 2, or under 5 if that zero is sharp. The strongest peak of energy loss can lie far higher."], "structure": {"cell": {"a": 3.961, "c": 9.684}, "sites": [["Ca", "2a", 0, 0, 0], ["Ni", "4b", 0, 0.5, 0.2418], ["As", "2a", 0, 0, 0.3746], ["P", "2a", 0, 0, 0.6323]], "relaxed_in": "r²SCAN", "starting_structure": "a calculated one from the Open Quantum Materials Database"}, "values": {"unscreened_plasma_energy_of_free_electrons_eV": 4.56, "least_unscreened_plasma_energy_over_polarisations_eV": 4.27, "polarisation_of_plasmon_and_onset": "along c", "lowest_plasmon_eV": 3.04, "interband_onset_eV": null, "width_of_clear_window_above_plasmon_eV": 0.0, "reflectance_percent": {"450 nm": 46, "550 nm": 49, "633 nm": 44, "650 nm": 44}, "permittivity_at_633_nm": {"ε1": 3.4, "ε2": 10}, "dip_in_reflectance": {"wavelength_nm": 610, "reflectance_percent": 43}, "interband_ε2": {"0.5 eV": 43, "0.75 eV": 27, "1 eV": 15, "1.25 eV": 14, "1.5 eV": 19, "2 eV": 11, "3 eV": 6.7, "5 eV": 6.7}, "colour_CIELAB": {"L*": 74, "a*": -5, "b*": 2, "C*": 6}, "sunlight_absorbed_by_an_opaque_piece_percent": 47, "daylight_through_a_10_nm_film_percent": 32, "width_of_hyperbolic_range_eV": 0.0, "absorption_of_a_small_sphere_in_water_um2_per_um3": {"400 to 700 nm": 23, "700 to 1350 nm": 8.5}, "mean_interband_ε2_from_800_to_2500_nm": 22}, "ground_state": {"method": "r²SCAN", "program": "dft", "energy_above_hull_meV_per_atom": 29, "magnetic_order": "none"}, "notes_on_the_results": {"notes": ["The free electrons' plasma energy is 4.56 eV (4.3 across c and 5.1 along c). The plasmon is given for light polarised along c, where the crystal conducts best. With the transitions between bands, the lowest plasmon lies at 3.04 eV, where that polarisation's ε₁ rises through zero and ε₂, with the free electrons' part, is 3.9. With such a loss a zero counts only if its width is under a fifth of its energy, and this one's width is 0.55 eV. By axis, the lowest plasmons are: none under 8 eV (a zero at 1.23 eV is too damped) across c and 3.04 eV along c.", "Up to 8 eV, the mean ε₂ of the transitions between bands has local peaks of 20 at 1.4 eV, 14 at 2.2 eV, 10 at 3.8 eV and 8.4 at 7.4 eV. For light polarised along c, the ε₂ of the transitions between bands is already over 1 at 0.3 eV, the lowest energy that is looked at, so no onset is given. It is over 1 at the plasmon, so no clear window, in which it would stay under 1, opens there.", "At 633 nm, by axis, ε is 7.6 + 11i across c and −4.9 + 8.8i along c. Depending on the polarisation, it reflects 38% across c and 55% along c, a contrast of 17 points.", "Between 0.5 and 5 eV, a small sphere of it in water absorbs with its most prominent peak at 2.89 eV, where its cross-section for each volume is 41 μm² per μm³ and ε is −2.5 + 4.4i for the polarisation that absorbs most. By 5 eV that cross-section has risen further, to 50. The sphere's plasmon needs ε₁ near −3.5 and a small ε₂.", "From 6.33 eV to 7.78 eV, ε₁ is negative for one polarisation and positive for another, and that is the widest of several such stretches. But to count as hyperbolic it has to be larger in size than ε₂ in both, and no such range is 0.05 eV wide. Within that stretch it comes nearest at 7.32 eV, where ε is 1.9 + 8.3i across c and −1.9 + 8.5i along c."]}, "run_times": {"this_property": ["r²SCAN single point with independent-particle optics (5 atoms, 864 k-points, 39 empty bands, k·p interpolation between the k-points): 5.9 min on 4 vCPUs (AMD EPYC)."]}}